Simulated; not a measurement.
{"formula": "Rh3Sb", "space_group": "P6_3/mmc", "property": "Bader charges", "method": {"name": "r²SCAN, with Bader's analysis of the density", "program": "our DFT code", "known_error": "In our tests on over 100 crystals, our DFT code's and VASP's mean charges of an element differed by 0.01 e in the median, and by about 0.3 e at most, in perchlorates, where our DFT code's match a calculation with all the electrons."}, "notes": ["A Bader charge is not an oxidation state: in a salt it's usually smaller, and in an alloy it also counts how the atoms share the space.", "Our own script averages the atoms' charges, and gives any maximum of the density on a bond between two like atoms of a non-metal or metalloid to those atoms.", "Electrons between the atoms, as in an electride, count as an atom's unless the density has a maximum there.", "The values leave out spin–orbit coupling."], "caution": "The crystal's structure or ground state is in some doubt; see the notes after the results.", "values": {"mean_charges_e": {"Rh": -0.23, "Sb": 0.69}, "mean_basin_volumes_Å3": {"Rh": 15.0, "Sb": 15.7}}, "structure": {"cell": {"a": 5.609, "c": 4.448}, "sites": [["Rh", "6h", 0.8364, 0.6728, 0.25], ["Sb", "2c", "1/3", "2/3", 0.25]], "relaxed_in": "r²SCAN", "starting_structure": "a calculated one from the Alexandria database"}, "ground_state": {"method": "r²SCAN", "program": "our DFT code", "energy_above_hull_meV_per_atom": 61, "magnetic_order": "none"}, "notes_on_the_results": {"notes": ["The remaining notes are on the crystal's structure and ground state.", "Another structure of this formula, one from the Materials Project in space group Pm-3m, lies 52 meV per atom below the crystal."]}, "run_times": {"this_property": ["Our DFT code, r²SCAN single point with Bader charges (8 atoms, 891 k-points): 33 s on 4 vCPUs (Intel Xeon)."]}}